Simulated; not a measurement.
{"formula": "TiSnO3", "space_group": "R-3", "property": "band gap's change with temperature", "method": {"name": "the non-adiabatic theory of Allen, Heine and Cardona, with r²SCAN's electrons and harmonic phonons from displaced atoms in a supercell", "program": "VASP 6.6.1, with our DFT code for the Born charges and the electronic permittivity; UPET 0.3.1 for the learned potentials; phonopy 4.13.0 to test the phonons; and our own scripts for the force constants, the longest polar waves and Fröhlich's estimate", "known_error": "In our tests on tetrahedral group IV, III–V and II–VI semiconductors, 12 slopes near 300 K were typically 12% off measurement, mostly too gentle, and 15 zero-point shifts 40% off (most against the values in Miglio et al., arXiv:2011.12765), mostly too large in size, but other crystals may err far more: in LiH the method missed nearly all of the gap's measured fall from 0 to 300 K."}, "notes": ["Any expansion would have been doubtful here, as the learned potential that gives it has no dispersion, which layers, chains and molecules need.", "The phonons were calculated in one supercell, of 80 atoms and with one wave vector for its electrons, and interpolated to a mesh of 14×14×14, with a correction for longer polar waves.", "A broadening of the levels by 20 meV leaves the polar phonons' part of the slope unsure by about 20%, and usually too steep.", "Each shift, and each change of the cell, is from the static crystal, whose atoms are at rest. A band edge's shift is positive upward in energy. The edges' wave vectors are the ground state's, and a real or warm crystal may order its valleys otherwise. Excitons, spin–orbit coupling and the phonons' anharmonicity are left out.", "The vibrations are calculated without rVV10, in the cell that was relaxed with it.", "In our tests on layered HfS₂ and MoSe₂, the gap's fall from 0 to 300 K at a fixed lattice was a fifth and a half of the measured one (PMC9502516 and PMC8978178), and the expansion made both misses larger.", "The real gap of some compounds of divalent Sn widens with warming. If this is such a crystal, even the slope's sign may be wrong. After our tests, and with our DFT code, this method gave PbTe +0.03 meV/K in all and −0.08 at a fixed lattice, against a measured +0.3 to +0.5 (quoted in arXiv:1809.02643).", "Fröhlich's binding, αħω, is what the field of the polar phonons alone would give a carrier at its band edge, and is only for comparison. Its mass is the square of the mean of √m over directions and over the edge's bands, a polar phonon's energy from the edge.", "A band edge's k is in the reciprocal vectors of the cell that is given.", "The remaining notes are on the crystal's structure and ground state.", "The gap in r²SCAN+rVV10 is typically 20 to 30% too narrow, by our tests."], "caution": "Some of these results are doubtful; see the notes after them.", "values": {"slope_at_300_K_meV_per_K": null, "zero_point_shift_meV": null, "shift_at_300_K_meV": null}, "structure": {"cell": {"a": 5.061, "c": 20.541}, "sites": [["Ti", "6c", 0, 0, 0.1701], ["Sn", "6c", 0, 0, 0.393], ["O", "18f", 0.0012, 0.3554, 0.5519]], "relaxed_in": "r²SCAN+rVV10", "starting_structure": "a calculated one from the Materials Project"}, "ground_state": {"method": "r²SCAN+rVV10", "program": "our DFT code", "energy_above_hull_meV_per_atom": 27, "band_gap_eV": 1.23, "band_gap_with_spin_orbit_eV": 1.22, "magnetic_order": "none"}, "notes_on_the_results": {"notes": ["No value is given.", "In r²SCAN a phonon branch is imaginary or nearly so between the wave vectors that were calculated.", "Either the crystal is close to a distortion or the interpolation fails, and harmonic averages can't be trusted.", "The run's numbers follow all the same, and may be far off.", "Relaxed again for the vibrations, in the same cell, the atoms move by up to 0.02 Å.", "At a fixed lattice, zero-point motion moves the valence edge (at Γ) by +74 meV and the conduction edge (at a point near k = (0.44, 0.05, 0.03)) by −221, and so the gap by −295.", "At 300 K these are +66, −253 and −319 meV.", "For comparison, the long-range field of polar phonons alone would bind a hole by 84 meV (α = 1.2, with ⟨√m⟩² = 0.44 electron masses), and an electron by 185 meV (α = 2.5, with ⟨√m⟩² = 2.1 electron masses).", "That is Fröhlich's αħω, with ε∞ = 5.7, ε₀ = 22.0 and a mean polar phonon of 73 meV.", "The phonons' mean energy is 43 meV.", "The atoms' root mean square displacements along one axis at 0 and 300 K are, in pm: O 5.7 and 11.2; Ti 4.3 and 10.9; Sn 3.8 and 11.0.", "The crystal distorts, or has imaginary modes at rest or under a slight strain, in the learned potential PET-OMAD, which relaxes the structure in place of DFT.", "The thermal expansion is left out, since in the learned potential PET-MAD, which relaxes the structure in place of DFT, a deformation that keeps the crystal's symmetry lowers its energy, or costs next to nothing, at rest or under a slight strain.", "Without the expansion there are no totals.", "At a fixed lattice, the gap changes by −0.219 meV/K near 300 K.", "None of these shifts is settled.", "Halving that mesh moves the shifts at 0 and 300 K by 14 and 20 meV, and the slope by 0.00 meV/K.", "Another valley lies close to the conduction edge, and may shift differently.", "The conduction edge's shift was taken 0.07 Å⁻¹ from it, at the nearest point that the sums' meshes hold, which makes it less sure.", "Some phonons come out imaginary or next to zero from the interpolation, and the imaginary ones are left out.", "A second run, in a wider supercell, could outlast the 20 hours that a run is given here.", "In VASP's runs for the vibrations, the gap between the wave vectors of the ground state's edges is 1.22 eV before any shift.", "The modes that slide and bend the layers are therefore rough, and so is the slope, which they feed."]}, "run_times": {"this_property": ["Our DFT code, r²SCAN single point (10 atoms, 108 k-points): 8 s on 4 vCPUs (AMD EPYC).", "Our DFT code, r²SCAN DFPT permittivity and Born charges with their ground state (10 atoms, 108 k-points, further k-points of its own for the field's response): 14 s on 16 vCPUs (AMD EPYC).", "The learned potential PET-OMAD, relaxation, and quasi-harmonic phonons in supercells (10-atom unit cell): 60 s on 4 vCPUs (AMD EPYC).", "The learned potential PET-MAD, relaxation and elastic constants (10 atoms): 20 s on 4 vCPUs (AMD EPYC).", "Our DFT code, r²SCAN+rVV10 single point with band energies, 3 runs (10 atoms, 81 k-points): from 5 s (bands at 1 k-point) to 7 s (bands at 15 k-points) on 4 vCPUs (AMD EPYC), summing to 19 s."]}}